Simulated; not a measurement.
{"formula": "ZnGaON", "space_group": "Pmc2_1", "property": "relaxed structure and formation energy", "method": {"name": "r²SCAN", "program": "dft", "known_error": "On compounds other than oxides and halides in our tests, it missed measured formation enthalpies by 0.06 eV per atom and volumes by 1.6% on average. Its competing phases and elements may have used any of our builds. Put on one zero, their energies agreed within 0.13 meV per atom in nine of ten, but about one magnetic run in fifty ended in another state."}, "notes": ["A learned potential took the relaxation's first steps, and DFT finished it. No distortion of lower symmetry was looked for, except any that an order of spins or orbitals brings, so the crystal may be unstable against one.", "The hull is built from a list of measured and predicted phases of these elements, in the same method. Most of those were relaxed by a learned potential and then loosely by DFT, which in a few left the potential's cell as it was.", "The formation energy is relative to hcp Zn, α-Ga, O₂ molecules and N₂ molecules.", "The relaxed crystal is itself among the listed phases, one from the Materials Project.", "The gap of an oxide of Zn, Cd, In or tetravalent Sn in r²SCAN is often half the real one."], "values": {"formation_energy_eV_per_atom": -1.078, "energy_above_hull_meV_per_atom": 76, "cohesive_energy_eV_per_atom": 4.06, "band_gap_eV": 0.8, "gap_is_direct": false, "least_direct_gap_eV": 0.83, "density_g_per_cm3": 5.86, "volume_Å3_per_atom": 11.69, "magnetic_order": "none", "dimensions_of_bonding": 3, "is_polar": true, "nearest_neighbours_Å": {"Ga–N": 1.89, "Ga–O": 1.96, "Zn–N": 1.96}, "neighbours": {"Zn": "2 N at 1.96 Å and 2 O at 2.04 and 2.09 Å [ZnN₂O₂ tetrahedron]", "Ga": "2 N at 1.89 Å and 2 O at 1.96 Å [GaN₂O₂ tetrahedron, angles 107 to 115°]", "O": "2 Ga at 1.96 Å and 2 Zn at 2.04 and 2.09 Å", "N": "2 Ga at 1.89 Å and 2 Zn at 1.96 Å"}, "shortest_distances_of_other_pairs_Å": {"Zn–Ga": 3.1, "Ga–Ga": 3.11, "Zn–Zn": 3.23}, "lowest_mixture_of_other_formulas": [{"formula": "GaN", "space_group": "P6_3mc", "share_of_atoms": 0.5, "formation_energy_eV_per_atom": -0.653, "structure_is_from": "the Materials Project"}, {"formula": "ZnO", "space_group": "P6_3mc", "share_of_atoms": 0.5, "formation_energy_eV_per_atom": -1.636, "structure_is_from": "the Materials Project"}], "energy_above_that_mixture_meV_per_atom": 67}, "structure": {"cell": {"a": 3.227, "b": 5.541, "c": 5.229}, "sites": [["Zn", "2a", 0, 0.175, 0], ["Ga", "2b", 0.5, 0.3482, 0.4839], ["O", "2a", 0, 0.1805, 0.6009], ["N", "2b", 0.5, 0.3368, 0.1234]], "relaxed_in": "r²SCAN", "before_relaxation": {"source": "a calculated one from the Materials Project", "space_group": "Pmc2_1", "cell": {"a": 3.27, "b": 5.624, "c": 5.305}, "sites": [["Zn", "2a", 0, 0.1784, 0], ["Ga", "2b", 0.5, 0.3479, 0.4825], ["O", "2a", 0, 0.1784, 0.6], ["N", "2b", 0.5, 0.3394, 0.1234]]}}, "notes_on_the_results": {"notes": ["Through its 2 O and 2 N, Zn shares corners with 4 Zn (Zn–N/O–Zn 104 to 111°) and 8 Ga. Through its 2 O and 2 N, Ga shares corners with 8 Zn and 4 Ga (Ga–N/O–Ga 111°).", "The crystal lies 76 meV per atom above another structure of this formula, one from our own calculations in space group P3m1. That structure has a formation energy of −1.154 eV per atom and 11.6 Å³ per atom, and is listed with 4 atoms in its primitive cell. On its own mesh of k-points, that structure's gap is 1.7 eV in r²SCAN.", "No moments survive from a start with parallel spins.", "The band gap is indirect, from a point near k = (0, 0.24, 0) to Γ. At their nearest, the two edges' k-points lie 0.27 Å⁻¹ apart. The least direct gap lies at Γ. Here k is in the reciprocal axes of the conventional cell."]}, "run_times": {"relaxation_and_ground_state": ["r²SCAN single point, 3 runs (8 atoms): from 13 s (400 k-points) to 19 s (384 k-points) on 4 vCPUs (Intel Xeon), summing to 48 s.", "r²SCAN relaxation (8 atoms, 192 k-points, 4 steps): 5 s on 16 vCPUs (AMD EPYC).", "r²SCAN single point with band energies, 2 runs (8 atoms, 224 k-points): 8 s (bands at 11 k-points) and 10 s (bands at 239 k-points) on 4 vCPUs.", "Together these used 5.7 vCPU-minutes."]}}